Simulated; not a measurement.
{"formula": "LaSbS2Br2", "space_group": "P2_1/c", "property": "Mössbauer parameters", "of": {"nucleus": "121Sb"}, "method": {"name": "r²SCAN+rVV10", "program": "dft", "known_error": "In our tests its isomer shifts missed 16 measured ones by 0.5 mm/s on average, and its quadrupole couplings missed 83 measured ones of various elements, three of them Sb's, by 10% in the median."}, "notes": ["The parameters are for atoms at rest. Velocities are for the γ ray of 37.13 keV. The coupling is eQVzz, for the ground level's tabulated quadrupole moment Q of −543 mb (Stone, IAEA, INDC(NDS)-0833, 2021). A site's number counts its element's sites in the structure's order.", "The isomer shift is against InSb, from the density at the nucleus by a straight line that is fitted to the measured shifts of 16 sites. In our tests that line put InSb itself at +0.47 mm/s, and not at zero. How well it ranks similar crystals hasn't been tested.", "Spin–orbit coupling is left out, which can move the gradients at and beside Sb. In our tests it moved some heavy elements' by next to nothing, and Bi's in Bi₂Se₃ by over half.", "The remaining notes are on the crystal's structure and ground state.", "The gap in r²SCAN+rVV10 is typically 20 to 30% too narrow, by our tests."], "values": {"sites": {"Sb1": {"isomer_shift_mm_per_s": -4.53, "quadrupole_coupling_mm_per_s": 12.82, "Vzz_1e21_V_per_m2": -29.2, "asymmetry": 0.2, "Vzz_axis": "at 43° to its shortest bond (to S)"}, "Sb2": {"isomer_shift_mm_per_s": -5.26, "quadrupole_coupling_mm_per_s": 11.37, "Vzz_1e21_V_per_m2": -25.9, "asymmetry": 0.4, "Vzz_axis": "at 45° to its shortest bond (to S)"}}, "mean_isomer_shift_mm_per_s": -4.89}, "structure": {"cell": {"a": 8.796, "b": 9.226, "c": 17.235, "beta": 104.43}, "sites": [["La", "4e", 0.1125, 0.1307, 0.2354], ["La", "4e", 0.3775, 0.6239, 0.256], ["Sb", "4e", 0.2277, 0.6584, 0.9462], ["Sb", "4e", 0.2328, 0.0464, 0.9569], ["S", "4e", 0.0287, 0.6498, 0.4492], ["S", "4e", 0.1613, 0.6699, 0.8017], ["S", "4e", 0.1644, 0.0703, 0.8121], ["S", "4e", 0.4262, 0.6481, 0.4483], ["Br", "4e", 0.0532, 0.617, 0.1261], ["Br", "4e", 0.3375, 0.5668, 0.6573], ["Br", "4e", 0.3419, 0.1801, 0.6647], ["Br", "4e", 0.4223, 0.1208, 0.3685]], "relaxed_in": "r²SCAN+rVV10", "starting_structure": "a measured one from the Crystallography Open Database"}, "ground_state": {"method": "r²SCAN+rVV10", "program": "dft", "energy_above_hull_meV_per_atom": 0, "magnetic_order": "none"}, "notes_on_the_results": {"notes": ["By Löwdin's projections, Sb1's valence shell holds 1.81 s and 2.37 p electrons, of which the p orbital along the axis of Vzz holds 0.99 electrons, and the two across it 0.69 each on average; Sb2's valence shell holds 1.83 s and 2.34 p electrons, of which the p orbital along the axis of Vzz holds 0.95 electrons, and the two across it 0.70 each on average. These counts move charge from anions to cations, so they compare only between sites with like neighbours, and to about 0.03 electron. In our tests such counts followed large changes of a gradient, but not always those of about 10%. In a few test crystals an s electron was worth about −19 mm/s of shift, and a p electron +1."]}, "run_times": {"this_property": ["r²SCAN+rVV10 single point with electric field gradients (48 atoms, 36 k-points): 44 s on 16 vCPUs (AMD EPYC).", "r²SCAN+rVV10 single point (48 atoms, 36 k-points): 82 s on 16 vCPUs (AMD EPYC).", "Together these used 34 vCPU-minutes."]}}